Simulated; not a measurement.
{"formula": "Y6MgSi2S14", "space_group": "P3", "property": "piezoelectric response", "method": {"name": "r²SCAN, from the Berry phases and stresses of strained cells, the Born charges and the vibrations at Γ, at 0 K", "program": "dft", "known_error": "In our tests of r²SCAN on three crystals like wurtzite, d₃₃ was 2 to 20% from the measured one, and a soft crystal's coefficients, or those whose electrons' and atoms' parts largely cancel, can be much further off."}, "notes": ["The coefficients are the independent ones of one domain, in Voigt's notation, with x along a and y in the plane of a and b. e is for a held strain, and d for a free crystal. Both change sign in the inverted crystal.", "The remaining notes are on the crystal's structure and ground state.", "The gap in r²SCAN is typically 20 to 30% too narrow, by our tests."], "structure": {"cell": {"a": 9.882, "c": 5.663}, "sites": [["Y", "3d", 0.1291, 0.3574, 0], ["Y", "3d", 0.3589, 0.2297, 0.5063], ["Mg", "1a", 0, 0, 0.282], ["Si", "1b", "1/3", "2/3", 0.4109], ["Si", "1c", "2/3", "1/3", 0.9195], ["S", "1b", "1/3", "2/3", 0.7812], ["S", "1c", "2/3", "1/3", 0.2891], ["S", "3d", 0.0905, 0.2504, 0.5258], ["S", "3d", 0.107, 0.5846, 0.2632], ["S", "3d", 0.2502, 0.1575, 0.0425], ["S", "3d", 0.5222, 0.1073, 0.77]], "relaxed_in": "r²SCAN", "starting_structure": "a calculated one from the Materials Project"}, "values": {"largest_longitudinal_e_C_per_m2": 1.81, "largest_longitudinal_d_pC_per_N": 43.5, "largest_shear_d_pC_per_N": 48.3, "size_of_hydrostatic_d_pC_per_N": 8.1, "largest_longitudinal_g_mV_m_per_N": 165, "largest_thickness_coupling_k2_percent": 17.9, "largest_shear_thickness_coupling_k2_percent": 20.7, "largest_clamped_film_e31f_C_per_m2": 1.65, "largest_harvesting_figure_GPa": 13.0, "e_C_per_m2": {"e11": 0.0, "e14": 0.06, "e15": 0.24, "e22": 0.01, "e31": 0.45, "e33": -1.81}, "d_pC_per_N": {"d11": 0.1, "d14": 1.3, "d15": 5.3, "d22": 0.2, "d31": 17.7, "d33": -43.5}, "elastic_constants_GPa": {"C11": 127, "C12": 40.9, "C13": 57.8, "C33": 88.7, "C44": 45.3, "C14": 1.9, "C15": -1.6}}, "ground_state": {"method": "r²SCAN", "program": "dft", "energy_above_hull_meV_per_atom": 0, "magnetic_order": "none"}, "notes_on_the_results": {"notes": ["The longitudinal e is largest in size along c, at −1.81 C/m². Of that, −0.16 comes from the electrons with the atoms held, and −1.65 from the atoms' shifts.", "A plate's most nearly longitudinal thickness vibration has a coupling k² of up to 17.9%, with the plate's normal along c. Along it, the static permittivity with the cell held is 19.2, and the stiffness against stretching is 89 GPa. A shear thickness vibration's k² is up to 20.7%, with the normal along (x, y, z) = (0.00, 0.56, 0.83). Its motion is along (x, y, z) = (−0.04, 0.76, −0.65), with an e of 1.00 C/m² in size and a stiffness at zero field of 24.8 GPa. The static permittivity along that normal is 17.6.", "In a film that its substrate holds in the plane, the transverse coefficient e₃₁,f, which is the charge on its faces for a stretch in the plane, is up to 1.65 C/m² in size, with the film's normal along (x, y, z) = (0.00, −0.20, 0.98). With that normal, e₃₁,f is +1.65 C/m² for a stretch along (x, y, z) = (1.00, 0.07, 0.01), against +1.47 for one across that. Of the +1.65, +0.15 comes from the electrons with the atoms held, and +1.50 from the atoms' shifts. The harvesting figure e₃₁,f²/ε is up to 13.0 GPa, with the normal along (x, y, z) = (0.11, 0.11, 0.99), where the film's relative permittivity is 23.5.", "In size, the largest longitudinal d is 43.5 pC/N, along c. The largest voltage coefficient g of a plate with electrodes on its faces, which is d over the free crystal's permittivity, both along its normal, is 165 mV m/N, along c. The largest shear coefficient of any cut is 48.3 pC/N in size, with the field along (x, y, z) = (0.57, 0.00, 0.82), and the shear in a plane that contains the field. The hydrostatic coefficient, which is the polarisation that an equal pressure on all sides gives, is 8.1 pC/N in size. For a field along the polar axis, in whichever sense gives the larger result, the least of the three principal strain coefficients is −17.7 pC/N."]}, "run_times": {"this_property": ["r²SCAN DFPT Γ-point phonons, permittivity and Born charges with their ground state (23 atoms, 36 k-points, further k-points of its own for the field's response): 2.6 min on 16 vCPUs (Intel Xeon).", "r²SCAN single point with Berry-phase polarisation (23 atoms, 45 k-points): 17 s on 4 vCPUs (AMD EPYC).", "r²SCAN single point with Berry-phase polarisation, 4 runs (23 atoms, 45 k-points): 9 to 13 s each on 16 vCPUs (AMD EPYC), summing to 44 s.", "Together these used 54 vCPU-minutes."]}}